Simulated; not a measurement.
{"series": "Fluorite oxides with 4 La on cation sites and 2 anion vacancies, in a cell of 32 formula units, as a (001) film at +2% strain", "what_changes": "the host", "about": "These values are gathered from the members' own records, and the series may have further members that aren't given here. A pair of members is compared in the methods that have both. The methods disagree on it if two put it in opposite orders, each by more than any stated margin, and it's otherwise too close to tell if one is within that margin. Signs are counted likewise. A percentage is null where the mean size is within the margin. Agreement between methods doesn't show that they're right.", "quantities": [{"quantity": "the monoclinic (P2₁/c) phase's energy over that of the polar phase in the film's named orientation, in meV per formula unit", "methods_and_checks": ["DFT, from structures that the learned potential PET-MAD proposed. Each semilocal functional has its own relaxations, and any other method is a single point on those of r²SCAN+rVV10. A film is a bulk cell, strained from its own composition's stress-free polar phase. This phase takes its lowest orientation on that plane in r²SCAN+rVV10, while the polar one that it's set against isn't turned. The other methods mostly keep that orientation, which needn't be their lowest. The nearest checks against measurements follow, for r²SCAN+rVV10. The tetragonal phase's energy over the monoclinic's at 0 K, against the heats of that change in hot HfO2 and ZrO2: 28% too high on 2 values (mark 30%); the change is 98% off. This missed our marks. Whether the dopants with which one lab found a high remanent polarisation (Y, La, Sr, Ba, Nd, Sm and Er) favour polar over monoclinic HfO2, at 6.25%, more than those with a low one (Al, Ga, In, Mg, Co and Ni): 42 of 42 pairs go the right way. This met our marks. The order within either group wasn't tested. Which way HfO2's phases move with more Y, Sr, Ba, Mg or Ce, against experiment: 5 of 6 go the right way. This met our marks. The wrong one is Mg's."], "members": [{"member": "Hf0.5Zr0.5O2", "note": "Its own record lists a doubt. The cell that is listed as the polar phase is strongly distorted, and lies 31% of the way to the tetragonal phase.", "r²SCAN": -40.4, "PBEsol": -39.9, "LDA": -27.3, "HSE06": -47.8}, {"member": "HfO2", "note": "Its own record lists a doubt. The cell that is listed as the polar phase is strongly distorted, and lies 29% of the way to the tetragonal phase.", "r²SCAN": -43.5, "PBEsol": -41.7, "LDA": -30.1, "HSE06": -45.8}, {"member": "ZrO2", "note": "Its own record lists a doubt. The cell that is listed as the polar phase is strongly distorted, and lies 42% of the way to the tetragonal phase.", "r²SCAN": -37.1, "PBEsol": -35.4, "LDA": -18.0, "HSE06": -50.6}]}, {"quantity": "the tetragonal (P4₂/nmc) phase's energy over that of the polar phase in the film's named orientation, in meV per formula unit", "methods_and_checks": ["DFT, from structures that the learned potential PET-MAD proposed. Each semilocal functional has its own relaxations, and any other method is a single point on those of r²SCAN+rVV10. A film is a bulk cell, strained from its own composition's stress-free polar phase. This phase takes its lowest orientation on that plane in r²SCAN+rVV10, while the polar one that it's set against isn't turned. The other methods mostly keep that orientation, which needn't be their lowest. The nearest checks against measurements follow, for r²SCAN+rVV10. The tetragonal phase's energy over the monoclinic's at 0 K, against the heats of that change in hot HfO2 and ZrO2: 28% too high on 2 values (mark 30%); the change is 98% off. This missed our marks. Whether the dopants with which one lab found a high remanent polarisation (Y, La, Sr, Ba, Nd, Sm and Er) favour polar over monoclinic HfO2, at 6.25%, more than those with a low one (Al, Ga, In, Mg, Co and Ni): 42 of 42 pairs go the right way. This met our marks. The order within either group wasn't tested. Which way HfO2's phases move with more Y, Sr, Ba, Mg or Ce, against experiment: 5 of 6 go the right way. This met our marks. The wrong one is Mg's."], "members": [{"member": "Hf0.5Zr0.5O2", "note": "Its own record lists a doubt. The cell that is listed as the polar phase is strongly distorted, and lies 31% of the way to the tetragonal phase. The cell that is listed as tetragonal is so only on average. It has distorted with the cell's own period, and only 24% of the Hf and Zr that could have eight bonds keep them. An undistorted tetragonal phase would lie higher.", "r²SCAN+rVV10": 0.0, "r²SCAN": 3.1, "PBEsol": -0.2, "LDA": -9.5, "HSE06": 1.7}, {"member": "HfO2", "note": "Its own record lists a doubt. The cell that is listed as the polar phase is strongly distorted, and lies 29% of the way to the tetragonal phase. The cell that is listed as tetragonal is so only on average. It has distorted with the cell's own period, and only 10% of the Hf and Zr that could have eight bonds keep them. An undistorted tetragonal phase would lie higher.", "PBEsol": -12.2, "LDA": -21.5, "HSE06": -12.8}, {"member": "ZrO2", "note": "Its own record lists a doubt. The cell that is listed as the polar phase is strongly distorted, and lies 42% of the way to the tetragonal phase. The cell that is listed as tetragonal is so only on average. It has distorted with the cell's own period, and only 29% of the Hf and Zr that could have eight bonds keep them. An undistorted tetragonal phase would lie higher.", "r²SCAN": -28.8, "PBEsol": -28.9, "LDA": -33.3, "HSE06": -28.2}]}, {"quantity": "the best-oriented polar phase's energy over that of the polar phase in the film's named orientation, in meV per formula unit", "methods_and_checks": ["DFT, from structures that the learned potential PET-MAD proposed. Each semilocal functional has its own relaxations, and any other method is a single point on those of r²SCAN+rVV10. A film is a bulk cell, strained from its own composition's stress-free polar phase. This phase takes its lowest orientation on that plane in r²SCAN+rVV10, while the polar one that it's set against isn't turned. The other methods mostly keep that orientation, which needn't be their lowest. The nearest checks against measurements follow, for r²SCAN+rVV10. The tetragonal phase's energy over the monoclinic's at 0 K, against the heats of that change in hot HfO2 and ZrO2: 28% too high on 2 values (mark 30%); the change is 98% off. This missed our marks. Whether the dopants with which one lab found a high remanent polarisation (Y, La, Sr, Ba, Nd, Sm and Er) favour polar over monoclinic HfO2, at 6.25%, more than those with a low one (Al, Ga, In, Mg, Co and Ni): 42 of 42 pairs go the right way. This met our marks. The order within either group wasn't tested. Which way HfO2's phases move with more Y, Sr, Ba, Mg or Ce, against experiment: 5 of 6 go the right way. This met our marks. The wrong one is Mg's."], "members": [{"member": "Hf0.5Zr0.5O2", "note": "Its own record lists a doubt. The cell that is listed as the polar phase is strongly distorted, and lies 31% of the way to the tetragonal phase. The cell that is listed as the best-oriented polar phase is strongly distorted, and lies 26% of the way to the tetragonal phase.", "r²SCAN+rVV10": -12.1, "r²SCAN": -11.7, "PBEsol": -11.2, "LDA": -11.7, "HSE06": -10.1}, {"member": "HfO2", "note": "Its own record lists a doubt. The cell that is listed as the polar phase is strongly distorted, and lies 29% of the way to the tetragonal phase.", "r²SCAN+rVV10": -13.9, "r²SCAN": -13.5, "PBEsol": -12.4, "LDA": -13.0, "HSE06": -9.9}, {"member": "ZrO2", "note": "Its own record lists a doubt. The cell that is listed as the polar phase is strongly distorted, and lies 42% of the way to the tetragonal phase. The cell that is listed as the best-oriented polar phase is strongly distorted, and lies 37% of the way to the tetragonal phase.", "r²SCAN+rVV10": -16.0, "r²SCAN": -15.8, "PBEsol": -14.9, "LDA": -14.9, "HSE06": -16.7}], "agreement": {"margin": 2.0, "all methods": {"on_each_member's_sign": {"agree": 3, "disagree": 0}, "on_each_pair's_order": {"agree": 1, "disagree": 0, "too_close_to_tell": 2}}, "r²SCAN against r²SCAN+rVV10": {"on_each_member's_sign": {"agree": 3, "disagree": 0}, "on_each_pair's_order": {"agree": 2, "disagree": 0, "too_close_to_tell": 1}, "mean_difference": 0.333, "mean_absolute_difference_as_percent_of_the_mean_size": 2.4, "mean_absolute_difference_in_changes_between_members_as_percent_of_their_mean_size": 5.1}, "PBEsol against r²SCAN+rVV10": {"on_each_member's_sign": {"agree": 3, "disagree": 0}, "on_each_pair's_order": {"agree": 2, "disagree": 0, "too_close_to_tell": 1}, "mean_difference": 1.17, "mean_absolute_difference_as_percent_of_the_mean_size": 8.3, "mean_absolute_difference_in_changes_between_members_as_percent_of_their_mean_size": 15.4}, "LDA against r²SCAN+rVV10": {"on_each_member's_sign": {"agree": 3, "disagree": 0}, "on_each_pair's_order": {"agree": 1, "disagree": 0, "too_close_to_tell": 2}, "mean_difference": 0.8, "mean_absolute_difference_as_percent_of_the_mean_size": 5.7, "mean_absolute_difference_in_changes_between_members_as_percent_of_their_mean_size": 17.9}, "HSE06 against r²SCAN+rVV10": {"on_each_member's_sign": {"agree": 3, "disagree": 0}, "on_each_pair's_order": {"agree": 2, "disagree": 0, "too_close_to_tell": 1}, "mean_difference": 1.77, "mean_absolute_difference_as_percent_of_the_mean_size": 16.0, "mean_absolute_difference_in_changes_between_members_as_percent_of_their_mean_size": 120.5}}}, {"quantity": "the polar phase's gap, in eV", "methods_and_checks": ["DFT, from structures that the learned potential PET-MAD proposed. Each semilocal functional has its own relaxations, and any other method is a single point on those of r²SCAN+rVV10. A film is a bulk cell, strained from its own composition's stress-free polar phase. The gap counts a defect's level. The nearest checks against measurements follow. The HSE06 gap, against a film of Hf0.5Zr0.5O2: 6% too high on 1 value (mark 10%). This met our marks."], "members": [{"member": "Hf0.5Zr0.5O2", "note": "Its own record lists a doubt. The cell that is listed as the polar phase is strongly distorted, and lies 31% of the way to the tetragonal phase.", "r²SCAN+rVV10": 4.11, "r²SCAN": 4.16, "PBEsol": 3.69, "LDA": 3.63, "HSE06": 5.22}, {"member": "HfO2", "note": "Its own record lists a doubt. The cell that is listed as the polar phase is strongly distorted, and lies 29% of the way to the tetragonal phase.", "r²SCAN+rVV10": 4.26, "r²SCAN": 4.33, "PBEsol": 3.81, "LDA": 3.76, "HSE06": 5.39}, {"member": "ZrO2", "note": "Its own record lists a doubt. The cell that is listed as the polar phase is strongly distorted, and lies 42% of the way to the tetragonal phase.", "r²SCAN+rVV10": 4.1, "r²SCAN": 4.17, "PBEsol": 3.64, "LDA": 3.58, "HSE06": 5.21}], "agreement": {"margin": 0.03, "all methods": {"on_each_member's_sign": {"agree": 3, "disagree": 0}, "on_each_pair's_order": {"agree": 2, "disagree": 0, "too_close_to_tell": 1}}, "r²SCAN against r²SCAN+rVV10": {"on_each_member's_sign": {"agree": 3, "disagree": 0}, "on_each_pair's_order": {"agree": 2, "disagree": 0, "too_close_to_tell": 1}, "mean_difference": 0.0633, "mean_absolute_difference_as_percent_of_the_mean_size": 1.5, "mean_absolute_difference_in_changes_between_members_as_percent_of_their_mean_size": 12.5}, "PBEsol against r²SCAN+rVV10": {"on_each_member's_sign": {"agree": 3, "disagree": 0}, "on_each_pair's_order": {"agree": 2, "disagree": 0, "too_close_to_tell": 1}, "mean_difference": -0.443, "mean_absolute_difference_as_percent_of_the_mean_size": 10.7, "mean_absolute_difference_in_changes_between_members_as_percent_of_their_mean_size": 25.0}, "LDA against r²SCAN+rVV10": {"on_each_member's_sign": {"agree": 3, "disagree": 0}, "on_each_pair's_order": {"agree": 2, "disagree": 0, "too_close_to_tell": 1}, "mean_difference": -0.5, "mean_absolute_difference_as_percent_of_the_mean_size": 12.0, "mean_absolute_difference_in_changes_between_members_as_percent_of_their_mean_size": 25.0}, "HSE06 against r²SCAN+rVV10": {"on_each_member's_sign": {"agree": 3, "disagree": 0}, "on_each_pair's_order": {"agree": 2, "disagree": 0, "too_close_to_tell": 1}, "mean_difference": 1.12, "mean_absolute_difference_as_percent_of_the_mean_size": 26.9, "mean_absolute_difference_in_changes_between_members_as_percent_of_their_mean_size": 12.5}}}, {"quantity": "the barrier to uniform reversal across the cation planes, in meV per formula unit", "methods_and_checks": ["DFT, from structures that the learned potential PET-MAD proposed. Each semilocal functional has its own relaxations, and any other method is a single point on those of r²SCAN+rVV10. A film is a bulk cell, strained from its own composition's stress-free polar phase. A barrier is its top over the starting state, so it leaves out the larger climb from any lower structure on the way. Barriers have no measured values. The nearest checks against measurements follow, for r²SCAN+rVV10. The steepest slope of a uniform reversal's energy against its polarisation, on the route where it's least, against the coercive fields along c of (111) HfO2 films with Ce, Y or Zr: 7.7 times as large on 5 values (mark 50%). This missed our marks. Films switch by nuclei and moving walls."], "members": [{"member": "Hf0.5Zr0.5O2", "note": "Its own record lists a doubt. The cell that is listed as the polar phase is strongly distorted, and lies 31% of the way to the tetragonal phase. On the route across the cation planes, in r²SCAN+rVV10, r²SCAN, PBEsol and LDA, an atom ends on another site than its own, as when it fills a vacancy. That hop is part of the route's energies and of the charge that it moves. In PBEsol the band across the cation planes settled on another way than in r²SCAN+rVV10, so its top (164.6 meV per formula unit) isn't counted as this route's barrier.", "r²SCAN+rVV10": 168.0, "r²SCAN": 175.6, "LDA": 165.8, "HSE06": 191.4}, {"member": "HfO2", "note": "Its own record lists a doubt. The cell that is listed as the polar phase is strongly distorted, and lies 29% of the way to the tetragonal phase. On the route across the cation planes, in r²SCAN+rVV10, r²SCAN, PBEsol and LDA, an atom ends on another site than its own, as when it fills a vacancy. That hop is part of the route's energies and of the charge that it moves.", "r²SCAN+rVV10": 177.4, "r²SCAN": 184.7, "PBEsol": 172.4, "LDA": 174.5, "HSE06": 198.2}, {"member": "ZrO2", "note": "No value, as the reversed state relaxed to a structure nearer to the tetragonal phase."}], "agreement": {"margin": 2.0, "all methods": {"on_each_member's_sign": {"agree": 2, "disagree": 0}, "on_each_pair's_order": {"agree": 1, "disagree": 0}}, "r²SCAN against r²SCAN+rVV10": {"on_each_member's_sign": {"agree": 2, "disagree": 0}, "on_each_pair's_order": {"agree": 1, "disagree": 0}, "mean_difference": 7.45, "mean_absolute_difference_as_percent_of_the_mean_size": 4.3, "mean_absolute_difference_in_changes_between_members_as_percent_of_their_mean_size": 3.2}, "LDA against r²SCAN+rVV10": {"on_each_member's_sign": {"agree": 2, "disagree": 0}, "on_each_pair's_order": {"agree": 1, "disagree": 0}, "mean_difference": -2.55, "mean_absolute_difference_as_percent_of_the_mean_size": 1.5, "mean_absolute_difference_in_changes_between_members_as_percent_of_their_mean_size": 7.4}, "HSE06 against r²SCAN+rVV10": {"on_each_member's_sign": {"agree": 2, "disagree": 0}, "on_each_pair's_order": {"agree": 1, "disagree": 0}, "mean_difference": 22.1, "mean_absolute_difference_as_percent_of_the_mean_size": 12.8, "mean_absolute_difference_in_changes_between_members_as_percent_of_their_mean_size": 27.7}}}, {"quantity": "the polarisation that reverses across the cation planes, in μC/cm²", "methods_and_checks": ["DFT, from structures that the learned potential PET-MAD proposed. Each semilocal functional has its own relaxations, and any other method is a single point on those of r²SCAN+rVV10. A film is a bulk cell, strained from its own composition's stress-free polar phase. The nearest checks against measurements follow, for r²SCAN+rVV10. The polarisation by the tetragonal route, against spontaneous ones inferred from Y-doped HfO2 films: 12% off on 3 values (mark 20%). This met our marks. That polarisation, against √3 times the remanent one of (111) HfO2 films with Ce, Y or Zr: 2.1 times as large on 5 values (mark 20%); the changes are 46% off; 2 of 2 go the right way. This missed our marks. A remanent value counts only the part of a film that is polar and switches."], "members": [{"member": "Hf0.5Zr0.5O2", "note": "Its own record lists a doubt. The cell that is listed as the polar phase is strongly distorted, and lies 31% of the way to the tetragonal phase. On the route across the cation planes, in r²SCAN+rVV10, r²SCAN, PBEsol and LDA, an atom ends on another site than its own, as when it fills a vacancy. That hop is part of the route's energies and of the charge that it moves.", "r²SCAN+rVV10": 77.0, "r²SCAN": 79.2, "PBEsol": 78.2, "LDA": 76.7}, {"member": "HfO2", "note": "Its own record lists a doubt. The cell that is listed as the polar phase is strongly distorted, and lies 29% of the way to the tetragonal phase. On the route across the cation planes, in r²SCAN+rVV10, r²SCAN, PBEsol and LDA, an atom ends on another site than its own, as when it fills a vacancy. That hop is part of the route's energies and of the charge that it moves.", "r²SCAN+rVV10": 77.3, "r²SCAN": 79.4, "PBEsol": 78.0, "LDA": 74.9}, {"member": "ZrO2", "note": "No value, as the reversed state relaxed to a structure nearer to the tetragonal phase."}], "agreement": {"margin": 0.3, "all methods": {"on_each_member's_sign": {"agree": 2, "disagree": 0}, "on_each_pair's_order": {"agree": 0, "disagree": 0, "too_close_to_tell": 1}}, "r²SCAN against r²SCAN+rVV10": {"on_each_member's_sign": {"agree": 2, "disagree": 0}, "on_each_pair's_order": {"agree": 0, "disagree": 0, "too_close_to_tell": 1}, "mean_difference": 2.15, "mean_absolute_difference_as_percent_of_the_mean_size": 2.8, "mean_absolute_difference_in_changes_between_members_as_percent_of_their_mean_size": null}, "PBEsol against r²SCAN+rVV10": {"on_each_member's_sign": {"agree": 2, "disagree": 0}, "on_each_pair's_order": {"agree": 0, "disagree": 0, "too_close_to_tell": 1}, "mean_difference": 0.95, "mean_absolute_difference_as_percent_of_the_mean_size": 1.2, "mean_absolute_difference_in_changes_between_members_as_percent_of_their_mean_size": null}, "LDA against r²SCAN+rVV10": {"on_each_member's_sign": {"agree": 2, "disagree": 0}, "on_each_pair's_order": {"agree": 0, "disagree": 0, "too_close_to_tell": 1}, "mean_difference": -1.35, "mean_absolute_difference_as_percent_of_the_mean_size": 1.7, "mean_absolute_difference_in_changes_between_members_as_percent_of_their_mean_size": null}}}]}